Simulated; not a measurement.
{"formula": "TiPd", "space_group": "Pmma", "property": "relaxed structure and ground state", "method": {"name": "RPBE", "program": "dft", "in_general": "The crystal is relaxed with density functional theory in a plane-wave PAW code, using RPBE, a GGA functional, with spin. DFT starts from a learned potential's guess (PET-MAD or PET-OMat) where that lies near the starting structure, and from the starting structure too where the guess goes far. A few collinear magnetic orders are tried wherever a moment survives, and the relaxation keeps the starting symmetry unless such an order lowers it. All this is at 0 K, for perfectly ordered crystals, without zero-point energy, spin–orbit coupling, a Hubbard U or long-range dispersion forces."}, "structure": {"cell": {"a": 4.63, "b": 2.825, "c": 4.938}, "sites": [["Ti", "2e", 0.25, 0, 0.204], ["Pd", "2f", 0.25, 0.5, 0.6887]], "relaxed_in": "RPBE", "starting_structure": "a calculated one from the Materials Project", "before_relaxation": {"space_group": "Pmma", "cell": {"a": 4.57, "b": 2.775, "c": 4.876}, "sites": [["Ti", "2e", 0.25, 0, 0.2025], ["Pd", "2f", 0.25, 0.5, 0.6866]]}}, "values": {"volume_Å3_per_atom": 16.15, "density_g_per_cm3": 7.93, "formation_energy_eV_per_atom": -0.523, "band_gap_eV": 0.0, "magnetic_order": "none"}, "notes_on_the_results": {"notes": ["Relaxed TiPd: space group Pmma, 4 atoms in the primitive cell, 16.15 Å³ per atom, 7.93 g/cm³", "Neighbours: Ti has 8 Pd (4 at 2.76, 2 at 2.78 and 2 at 2.91 Å) and 4 Ti (2 at 2.83 and 2 at 3.07 Å) [anticuboctahedron]. Pd has 8 Ti (4 at 2.76, 2 at 2.78 and 2 at 2.91 Å) and 4 Pd (2 at 2.83 and 2 at 2.97 Å) [anticuboctahedron].", "Formation energy: −0.523 eV per atom, from hcp Ti (space group P6_3/mmc) and fcc Pd (space group Fm-3m, ferromagnetic in RPBE, unlike the real metal).", "Magnetism: no moments. No lower state came from starting with parallel or opposed spins.", "Band gap (RPBE): none, so it is a metal. The density of states at the Fermi level, averaged over about 0.1 eV, is 1.19 per eV per atom."]}, "run_times": {"this_calculation": ["RPBE single point, 16 runs: from 4 s (4 atoms, 480 k-points, light settings) to 12 s (8 atoms, 240 k-points, spin-polarised, light settings) on 4 vCPUs, summing to 2.1 min.", "RPBE relaxation (4 atoms, 600 k-points, 7 steps): 12 s on 4 vCPUs (Intel Xeon).", "RPBE relaxation (4 atoms, 3,300 k-points, 5 steps): 9 s on 16 vCPUs (AMD EPYC).", "RPBE single point with band energies (4 atoms, 672 k-points, bands at 525 k-points): 24 s on 4 vCPUs (Intel Xeon).", "Together these used 13 vCPU-minutes."]}}